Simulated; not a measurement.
{"property": "XPS core-level shifts at a defect", "host": "bulk 2H-WSe₂", "formula": "WSe2", "space_group": "P6_3/mmc", "defect": "Nb on a site of W next to an interstitial H", "symbol": "Nb_W–H_i(0)", "charge": 0, "series": ["Core-level shifts of Nb in bulk 2H-WSe₂", "Core-level shifts of the host's atoms around a guest on a site of W next to an interstitial H in bulk 2H-WSe₂"], "method": "Every value is calculated by DFT, and not measured, in the plane-wave PAW program VASP 6.6.1. The cell has 120 sites, on the measured lattice (Schutte et al., Journal of Solid State Chemistry, 1987, doi:10.1016/0022-4596(87)90057-0), with one mean-value k-point, a cutoff of 320 eV and the PAW files H, Nb_sv, Se_GW and W_sv. The start is the lowest state of this charge in an earlier search of many sites, shapes and spins, in r²SCAN and HSE06. Its relaxation is in the meta-GGA r²SCAN, as a closed shell. That state's bonds, charges and core levels are used to choose at most three atoms, within 5.5 Å of the defect. On that structure, r²SCAN, the screened hybrid HSE06 and the GGA PBEsol give each one's binding energy as the difference of two total energies (ΔSCF), without and with a whole core hole. Its electron leaves the cell, the valence electrons relax, and the atoms and the other core electrons are held. The hole has no spin, and there is no spin–orbit coupling. Such an energy holds a constant of the PAW file, so only its shift is given, from a reference in the same supercell. Our own code aligns each cell with the perfect one by its far atoms' core levels, and takes out the potential of a charged defect's images, as Kumagai and Oba's point charges (Phys. Rev. B 89, 195205) in the crystal's calculated static permittivity. Bader charges are from critic2, with the smooth valence density summed in the whole density's basins, so they can differ from all-electron ones. The warm-ups start from neutral atoms' density, which in a charged cell draws a harmless warning from VASP's mixer (BRMIX).", "definitions": "A positive shift is to a higher binding energy. It's that between two peaks of one sample, with one Fermi level, in the limit of few defects. A defect that moves the Fermi level also moves all the peaks together, which isn't counted. A charged defect's own potential is counted, with no screening by free carriers or by a nearby defect of the other sign. The initial-state part is from the Kohn–Sham core level in the ground state, and the screening part is the rest, which is negative where the electrons screen the hole better than at the reference. The final state is the one that an SCF with a closed shell reached, and there are no satellites, widths or intensities. Few atoms lie beside a dilute defect, so a shift doesn't show that its peak could be seen. A small v is a vacancy.", "lab_check": "This method missed its lab check, whose mark was a mean miss of 25%. On 36 shifts of a host's atom with one or two known bonds changed, r²SCAN's mean miss was 0.63 eV, or 56% of the measured shifts' mean size (59% in HSE06 and 52% in PBEsol). Of the 34 that were measured at 0.3 eV or more, it gave 33 the right sign and 1 almost no shift, but it gave the smaller shift of Si–H in silicon the wrong sign. All are lines of O, C, Si, Ge or As, so no metal's line was checked, and none was measured at a lone defect in a bulk crystal. They are of the same bond at a surface, at an interface or in a film, where its strain, screening and charge differ. Our shift was too large in 13 of the 14 where our defect was charged (mostly O–H), and too small in 15 of the 22 where it was neutral. On 6 shifts between two forms of a guest, mostly in heavily doped or implanted samples, r²SCAN's mean miss was 2.55 eV (89%), with every sign right. Most of that miss is from two shifts in SiO₂ between forms of opposite charge, which it made about 2.5 times too large.", "known_error": "In our tests in r²SCAN, a cell about twice as large moved 35 shifts at 16 charged defects by a mean 0.02 eV (1.5% of their mean size) and at most 0.08, and 12 shifts at 6 neutral ones by a mean 0.04 eV (6%) and at most 0.15, at a deep defect in silicon. A cutoff of 600 eV with harder PAW files for the light elements moved 20 shifts by a mean 0.01 eV (0.7%). Like atoms' core levels in the perfect cells differ by up to 0.04 eV, and mostly by under 0.01, so a shift of under 0.1 eV means little. Searching 61 defects again, with three times the random moves, found a lower state at 7 of their 183 stable charges (4%).", "notes": ["H has no core level."], "lines": [{"line": "Nb 3d", "atom": "Nb1", "which": "the defect's own Nb", "neighbours_in_r²SCAN": "1 H at 1.98 Å, 6 Se at 2.55 to 2.59 Å and 2 W at 3.27 Å", "Bader_charge_in_r²SCAN_e": 1.48, "against": "the line of Nb_W(-1) in the same crystal", "shift_eV": {"r²SCAN": 0.69, "HSE06": 0.69, "PBEsol": 0.65}, "agreement_between_methods": "The three methods agree on the sign. They span 0.04 eV, or 6% of their mean size.", "parts_in_r²SCAN_eV": {"initial_state": 0.65, "screening": 0.04}, "alignment_and_images_included_in_r²SCAN_eV": 0.26, "reference_sites_in_r²SCAN": [{"neighbours": "6 Se at 2.56 Å and 6 W at 3.29 to 3.30 Å", "Bader_charge_e": 1.42}]}, {"line": "Se 3d", "atom": "Se8", "which": "the Se whose bonds the defect changes most, or one of several such, which is on or near a site of its own, 2.6 Å from the nearest part of the defect", "neighbours_in_r²SCAN": "2 W at 2.53 Å and 1 Nb at 2.55 Å", "Bader_charge_in_r²SCAN_e": -0.6, "against": "the line of Se in the perfect crystal", "shift_eV": {"r²SCAN": -0.25, "HSE06": -0.25, "PBEsol": -0.23}, "agreement_between_methods": "The three methods agree on the sign. They span 0.02 eV, or 8% of their mean size.", "parts_in_r²SCAN_eV": {"initial_state": -0.24, "screening": -0.01}, "alignment_and_images_included_in_r²SCAN_eV": 0.02, "reference_sites_in_r²SCAN": [{"neighbours": "3 W at 2.52 Å", "Bader_charge_e": -0.54}]}, {"line": "W 4f", "atom": "W3", "which": "the W whose bonds the defect changes most, or one of several such, which is on or near a site of its own, 1.9 Å from the nearest part of the defect", "neighbours_in_r²SCAN": "1 H at 1.89 Å and 6 Se at 2.52 to 2.56 Å", "Bader_charge_in_r²SCAN_e": 1.17, "against": "the line of W in the perfect crystal", "shift_eV": {"r²SCAN": 0.32, "HSE06": 0.33, "PBEsol": 0.29}, "agreement_between_methods": "The three methods agree on the sign. They span 0.04 eV, or 13% of their mean size.", "parts_in_r²SCAN_eV": {"initial_state": 0.3, "screening": 0.02}, "alignment_and_images_included_in_r²SCAN_eV": 0.02, "reference_sites_in_r²SCAN": [{"neighbours": "6 Se at 2.52 Å", "Bader_charge_e": 1.08}]}], "structure_in_r²SCAN": {"shape": "One Nb lies on a 6-fold site of W, with 1 H at 1.98 Å, 6 Se at 2.55 to 2.59 Å and 2 W at 3.27 Å. One H lies between the sites, with 2 W at 1.89 Å and 1 Nb at 1.98 Å. Those two atoms are 1.98 Å apart.", "largest_force_eV_per_Å": 0.02, "triplet_above_the_closed_shell_at_this_structure_and_k_point_eV": 1.32, "nearest_and_most_shifted_atoms": {"columns": "atom, x, y and z (Å from the defect's middle), Bader charge (e), and initial-state shift (eV; Nb 3d, Se 3d and W 4f) from its own site in the perfect crystal, or for one of the defect's own atoms from its reference", "rows": ["Nb1 0.856 0.494 0.000 +1.48 +0.65", "H2 -0.856 -0.494 0.000 -0.38 –", "W3 -2.470 0.489 0.000 +1.17 +0.30", "W4 -0.811 -2.384 0.000 +1.16 +0.29", "Se5 -2.481 -1.432 1.687 -0.50 +0.14", "Se6 -2.481 -1.433 -1.687 -0.51 +0.14", "Se7 2.509 1.448 -1.694 -0.60 -0.24", "Se8 2.510 1.449 1.694 -0.60 -0.24", "Se9 0.852 -1.459 -1.700 -0.57 -0.15", "Se10 -0.836 1.468 1.701 -0.57 -0.15", "Se11 0.853 -1.459 1.701 -0.57 -0.15", "Se12 -0.837 1.468 -1.700 -0.57 -0.15", "W13 4.126 0.483 0.000 +1.06 -0.10", "W14 2.481 3.331 0.000 +1.06 -0.10", "W15 2.487 -2.376 0.000 +1.07 -0.05", "W16 -0.814 3.341 0.000 +1.07 -0.05"]}, "references": {"Nb_W(-1)": "One Nb lies on a 6-fold site of W, with 6 Se at 2.56 Å and 6 W at 3.29 to 3.30 Å."}, "primitive_cell_Å": ["3.2820 0.0000 0.0000", "-1.6410 2.8423 0.0000", "0.0000 0.0000 12.9600"], "supercell_matrix": [[0, -4, 0], [1, 0, 1], [-5, -3, 0]], "nearest_image_Å": 13.1}, "run_times": ["r²SCAN relaxation in VASP, with core levels and a triplet's single point, 2 runs (120 to 121 atoms): 345 to 618 s each on 16 vCPUs (AMD EPYC, Intel Xeon).", "r²SCAN relaxation of the perfect cell in VASP, with core levels (120 atoms): 341 s on 16 vCPUs (AMD EPYC).", "r²SCAN single point in VASP, and its Bader charges in critic2, 3 runs (120 to 121 atoms): 165 to 201 s each on 16 vCPUs (AMD EPYC, Intel Xeon).", "r²SCAN single points without a core hole and with each, in VASP, from a semilocal warm-up, 4 runs (120 to 121 atoms): 311 to 530 s each on 16 vCPUs (AMD EPYC).", "HSE06 single point without a core hole, in VASP, from a semilocal warm-up, 3 runs (120 to 121 atoms): 984 to 1,092 s each on 16 vCPUs (AMD EPYC, Intel Xeon).", "HSE06 single point with a core hole, in VASP, from a semilocal warm-up, 6 runs (120 to 121 atoms): 807 to 1,481 s each on 16 vCPUs (AMD EPYC, Intel Xeon).", "PBEsol single points without a core hole and with each, in VASP, from a semilocal warm-up, 4 runs (120 to 121 atoms): 219 to 608 s each on 16 vCPUs (AMD EPYC, Intel Xeon).", "PBEsol single point without a core hole, in VASP, from a semilocal warm-up (120 atoms): 109 s on 16 vCPUs (AMD EPYC)."]}